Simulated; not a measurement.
{"property": "adsorption energy", "adsorbate": "Hhfac", "adsorbate_name": "hexafluoroacetylacetone (enol)", "adsorbate_formula": "C5H2F6O2", "surface": "Ru(0001), with a quarter layer of O in hcp hollows (2×2)", "series": ["Adsorption of the β-diketones on Ru(0001), with a quarter layer of O in hcp hollows (2×2), changing the end groups", "Adsorption of Hhfac on metals with adsorbed O, changing the metal, with its usual cover of O", "Adsorption of Hhfac on the metals, nitrides and oxides that meet in selective deposition, changing the surface", "Adsorption of Hhfac on Ru(0001), changing how the surface is ended"], "definition": "The energy of the slab with one adsorbate, less those of the relaxed clean slab and the free adsorbate, so that a negative one means binding. It has no zero-point, thermal or spin–orbit term.", "method": "Plane-wave PAW DFT, with a dipole correction and Gaussian smearing of 0.2 eV, extrapolated to none. r²SCAN+rVV10 relaxed the slabs at a cutoff of 570 eV with a shifted 2×2 mesh, and their energies are single points with a shifted 3×3 mesh. rev-vdW-DF2 and vdW-DF2 each relaxed the lowest structure and its references again, with no search of its own (so a looser form may be lower in it) and with the slab scaled to its own lattice, at 510 eV (570 for vdW-DF2). The free adsorbate is in a box, at Γ with 0.01 eV of smearing, relaxed from a conformer that the learned potential OrbMol chose. The DFT code's cutoffs are the middle of a smooth edge, and its single points have its search for lower electronic states. The slab's runs have no spin.", "slab": "The slab was cut from the bulk crystal, with 4 atomic layers. The lowest 2 are held at the bulk's places. Its cell has 64 Ru and 4 O, and one adsorbate on one side, which is 0.99 per nm².", "search": "The learned potential PET-MAD with D3 and another learned potential proposed poses from 240 starts and 72 further moves. DFT took a few steps in 10 trials, and went on to relax 4. The search was for the whole molecule, and didn't look for its reactions, whose products may lie much lower. Starts were put in contact, so a barrier may lie between the gas and a structure here.", "known_errors": "This sort of face wasn't checked against measurements. On others r²SCAN+rVV10 mostly bound small adsorbates too strongly, with mean errors of 23% for atoms, radicals and CO on bare metals, 31% for other molecules there and 41% on bare conducting compounds. Against the RPA on its own structures, on Cu, Ru, Mo and TiN, r²SCAN+rVV10 bound molecules more strongly by 0.42 eV on average (44%, in 38 cases), and atoms and radicals by 0.45 eV (12%, in 17). rev-vdW-DF2 did so by 21% and 13%. In 70 random cases, two searches that were at least as thorough as this one differed by over 0.05 eV in five (by up to 1.2 eV, or about 50%), and in a sixth only one of them found a minimum with the molecule whole. So a lower structure is missed in a few per cent or more. In 25 cases, 1.3 to 2 times the area moved the energy by 0.02 eV on average (1%), and 0.19 at most. On ten metallic faces two more held layers moved CO's and O's energies by 0.06 eV on average (2%), and by 0.13 at most.", "adsorption_energy_eV": {"r²SCAN+rVV10": -1.5, "rev-vdW-DF2": -1.06, "vdW-DF2": -0.35}, "agreement": "The 3 functionals agree on the sign. They span 1.15 eV, or 77% of r²SCAN+rVV10's value.", "log10_of_the_desorption_rate_per_s": {"about": "Only an estimate, which takes the binding energy for the barrier. Its prefactor of 1e16 per second is assumed, and could be off by two or three powers of ten. Each 0.1 eV of error in the energy is about another, and r²SCAN+rVV10 mostly binds too strongly, so the true rate is probably higher, and may lie outside the range. A reaction may come first.", "150 °C": {"r²SCAN+rVV10": -2, "range_over_the_functionals": [-2, 12]}, "300 °C": {"r²SCAN+rVV10": 3, "range_over_the_functionals": [3, 13]}}, "in_r²SCAN+rVV10": {"geometry": {"about": "A bond here is a distance within 0.4 Å of the sum of two covalent radii, or 0.3 Å with H.", "binding": "1 of its C is bonded to 1 Ru of the surface; 1 of its O is bonded to 2 Ru of the surface.", "bonds_to_the_surface": {"adsorbate C (which had bonds to 2 C and 1 O) to surface Ru (which had 1 O among its neighbours)": {"ang": [2.11], "bond_index_ICOBI": [0.56]}, "adsorbate O (which had bonds to 1 C) to surface Ru (which had 1 O among its neighbours)": {"ang": [2.15, 2.25], "bond_index_ICOBI": [0.3, 0.25]}}, "height_of_its_lowest_O_over_the_outermost_O_ang": 0.67, "its_most_changed_bonds_free_and_adsorbed_ang": {"C–O": [[1.233, 1.404], [1.307, 1.318]], "C–C": [[1.428, 1.495], [1.541, 1.537], [1.518, 1.516], [1.363, 1.362]], "C–F": [[1.324, 1.382], [1.345, 1.328], [1.338, 1.345], [1.345, 1.34]]}, "angles_free_and_adsorbed_deg": {"at its bonded C": [[116.8, 118.9, 124.3], [108.6, 111.8, 114.2]]}, "largest_move_in_the_slab_but_for_H_ang": {"O": 0.16}, "shortest_distance_to_its_periodic_images_ang": 4.0}, "parts_of_the_energy_eV": {"straining_the_slab": 0.21, "straining_the_adsorbate": 2.32, "between_its_periodic_images_without_the_slab": -0.01, "joining_the_two_in_those_shapes": -4.02}, "rVV10's_term_within_the_whole_eV": -0.87, "bader_charges_e": {"net_on_the_adsorbate's_atoms": -0.68, "at_its_closest_bonds_before_and_after": {"adsorbate C (which had bonds to 2 C and 1 O)": [1.0, 0.45], "adsorbate O (which had bonds to 1 C)": [-1.15, -1.05], "surface Ru (which had 1 O among its neighbours)": [0.24, 0.34]}}, "dipole_of_the_free_adsorbate_debye": 0.79, "work_function_clean_and_covered_eV": [5.29, 5.4], "d_band_centre_of_the_clean_site_from_the_fermi_level_eV": {"Ru": -1.81}, "other_relaxed_structures": [{"binding": "2 of its C are each bonded to 1 Ru of the surface; 1 of its O is bonded to 2 Ru of the surface. It donates 1 hydrogen bond.", "closest_bonds": ["adsorbate C (which had bonds to 2 C and 1 O) to surface Ru (which had 1 O among its neighbours), 2.12 Å", "adsorbate O (which had bonds to 1 C) to surface Ru (which had 1 O among its neighbours), 2.11 Å"], "energy_from_the_same_zero_eV": -1.49}, {"binding": "2 of its C are each bonded to 1 Ru of the surface; 1 of its O is bonded to 1 Ru of the surface. Within the slab 2 Ru–O bonds opened and 2 Ru–O bonds formed.", "closest_bonds": ["adsorbate C (which had bonds to 2 C and 1 O) to surface Ru (which had 1 O among its neighbours), 2.13 Å", "adsorbate C (which had bonds to 2 C and 1 H) to surface Ru (which had 1 O among its neighbours), 2.25 Å"], "energy_from_the_same_zero_eV": -1.39}, {"binding": "No atom of it is within bonding distance of the surface, and it has no ordinary hydrogen bond.", "energy_from_the_same_zero_eV": -0.83}], "structure": {"about": "In Å, from the slab's nearest atom, with z along the outward normal.", "cell_ang": [[10.788, 0.0, 0.0], [-5.394, 9.343, 0.0], [0.0, 0.0, 28.0]], "adsorbate": ["O -1.90 -0.96 1.76", "C -0.72 -0.23 1.97", "C -0.94 1.18 2.44", "C -2.02 1.56 3.17", "O -3.04 0.81 3.53", "C -2.15 2.96 3.74", "F -1.08 3.71 3.46", "F -2.29 2.91 5.07", "F -3.23 3.58 3.24", "C 0.18 -1.02 2.94", "F -0.54 -1.51 3.95", "F 0.78 -2.11 2.35", "F 1.17 -0.29 3.45", "H -0.08 1.84 2.45", "H -2.97 -0.06 3.07"], "nearest_atoms_of_the_slab": ["Ru 0.00 0.00 0.00", "Ru -2.63 -0.05 -0.05", "Ru -1.37 -2.23 -0.01", "O 1.52 0.87 1.08", "O -4.09 0.82 1.08", "Ru 1.37 -2.31 -0.10", "Ru -1.33 2.34 -0.05", "O -1.33 5.47 1.10", "Ru 1.39 2.46 -0.05", "O -1.32 -3.92 1.10", "Ru -4.05 -2.33 -0.14", "Ru -2.75 4.65 -0.02", "Ru -4.03 2.45 -0.04", "Ru 0.10 -4.70 -0.03", "Ru 0.10 4.64 -0.03", "Ru 2.82 -0.03 -0.06"]}}, "as_the_other_functionals_relaxed_it": {"rev-vdW-DF2": {"lattice_longer_by_percent": 0.5, "bond_from_its_C_to_Ru_ang": 2.12}, "vdW-DF2": {"lattice_longer_by_percent": 3.6, "bond_from_its_C_to_Ru_ang": 2.22}}, "orbital_levels_from_the_vacuum_eV": {"about": "An empty level within 1.2 eV of the vacuum is left out.", "r²SCAN+rVV10": {"free_adsorbate": {"highest_filled": -7.6, "lowest_empty": -3.84}}}, "runs_below": "They are those on the slab with its adsorbate, and any that ran out of memory. The references' had like inputs, and are left out with their warnings. The first steps were stopped after six on purpose, which the DFT code can call a failure.", "run_times": ["relaxations with a learned potential, and not DFT, 2 runs (83 atoms): 3 to 51 s each on one shared H100.", "anneals by molecular dynamics, and relaxations with a learned potential, and not DFT (83 atoms): 48 s on one shared H100.", "search for poses with the learned potential PET-MAD-S 1.6.0 and D3 (83 atoms): 1,050 s on 16 vCPUs (AMD EPYC).", "r²SCAN+rVV10 first steps from several poses in the DFT code, 3 runs (83 atoms): 575 to 1,039 s each on 8 vCPUs (AMD EPYC, Intel Xeon).", "r²SCAN+rVV10 relaxation, 4 runs (83 atoms): 95 to 349 s each on 8 vCPUs (AMD EPYC, Intel Xeon).", "r²SCAN+rVV10 single point, 4 runs (83 atoms): 285 to 563 s each on 8 vCPUs (AMD EPYC).", "rev-vdW-DF2 relaxation (83 atoms): 217 s on 8 vCPUs (AMD EPYC).", "rev-vdW-DF2 single point (83 atoms): 91 s on 8 vCPUs (AMD EPYC).", "vdW-DF2 relaxation (83 atoms): 353 s on 8 vCPUs (AMD EPYC).", "vdW-DF2 single point (83 atoms): 111 s on 8 vCPUs (AMD EPYC)."]}